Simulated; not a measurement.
{"formula": "K3HBrCl", "space_group": "P2_1/m", "property": "refractive index and optical absorption", "method": {"name": "r²SCAN+rVV10 by independent particles, moved to HSE06's gap, without excitons, local fields, phonons or spin–orbit coupling", "program": "dft", "known_error": "In our tests on 54 crystals with direct gaps over 1.2 eV, it missed the refractive index measured below the gap by 3% on average, while Abbe numbers were about a quarter too high, and absorption near the edge was often only half the measured."}, "notes": ["The onsets rest on HSE06's gap, which is too narrow in such halides, and leave out excitons, which lower a real edge and so take back part of that error. In our tests on five, that gap lay from 1.5 eV under the measured edge of absorption to 0.3 above it.", "Coordinates of k are in the reciprocal axes of the conventional cell.", "The remaining notes are on the crystal's structure and ground state.", "The gap in r²SCAN+rVV10 is typically 20 to 30% too narrow, by our tests."], "values": {"refractive_index_at_long_wavelengths": 1.58, "electronic_permittivity": 2.49, "refractive_index_at_589_nm": 1.6, "refractive_index_at_589_nm_by_polarisation": {"perpendicular to the ab plane": 1.6, "along b": 1.6, "along a": 1.61}, "birefringence_at_long_wavelengths": 0.009, "birefringence_at_589_nm": 0.011, "abbe_number": 33, "onset_of_direct_absorption_at_1_per_μm_eV": 5.2, "onset_above_band_gap_eV": 0.44, "onset_of_direct_absorption_at_10_per_μm_eV": 5.28, "direct_absorption_at_589_nm_per_μm": 0, "efficiency_of_an_ideal_solar_cell_0.5_μm_thick_by_direct_absorption_percent": 0.0}, "structure": {"cell": {"a": 7.483, "b": 4.34, "c": 11.081, "beta": 101.8}, "sites": [["K", "2e", 0.0417, 0.25, 0.1723], ["K", "2e", 0.2199, 0.25, 0.5183], ["K", "2e", 0.5632, 0.25, 0.1752], ["H", "2e", 0.8693, 0.25, 0.3612], ["Br", "2e", 0.6517, 0.25, 0.6824], ["Cl", "2e", 0.2369, 0.25, 0.9503]], "relaxed_in": "r²SCAN+rVV10", "starting_structure": "a calculated one from the Alexandria database"}, "ground_state": {"method": "r²SCAN+rVV10", "program": "dft", "energy_above_hull_meV_per_atom": 23, "magnetic_order": "none"}, "notes_on_the_results": {"notes": ["Every transition is moved up by 0.67 eV, which makes the least direct gap 4.88 eV, as in HSE06. The band gap in HSE06 is 4.75 eV, and without phonons nothing is absorbed between the two.", "The transition across r²SCAN+rVV10's least direct gap, at a point near k = (0.2, 0, −0.2), is weak: its Kane energy 2|p|²/m is 0.15 eV, as a mean over polarisations. The first transition at that point whose mean Kane energy is 1 eV or more lies 1.73 eV higher.", "Direct absorption that is under 1 per μm, but can still matter in a thick piece, begins at the least direct gap of 4.88 eV.", "Some polarisation reaches 1 per μm at 4.90 eV, and at 5.23 eV all of them do, a spread of 0.32 eV. The first polarisation lies at 38° from c and the last at 28° from c, 66° apart. In between, the strongest absorption falls back to 0.96 per μm, at 5.17 eV.", "Up to 12 eV, the mean ε₂, smoothed by 0.1 eV, has peaks of 1.3 at 5.7 eV, 2.9 at 8.3 eV and 2.9 at 9.2 eV."]}, "run_times": {"this_property": ["HSE06 single point with band energies (12 atoms, 18 k-points, bands at 8 k-points): 15 s on 16 vCPUs (Intel Xeon).", "r²SCAN+rVV10 single point with independent-particle optics (12 atoms, 48 k-points, 24-point k-mesh for the optics, 105 bands, k·p interpolation between the k-points): 54 s on 4 vCPUs (Intel Xeon).", "r²SCAN+rVV10 single point with independent-particle optics (12 atoms, 48 k-points, 1 k-point for the optics, 31 empty bands): 30 s on 4 vCPUs (Intel Xeon).", "Together these used 9.6 vCPU-minutes."]}}